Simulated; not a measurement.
{"formula": "Rb2K5O2Br3", "space_group": "I4/mmm", "property": "orbital make-up of the electronic states", "method": {"name": "r²SCAN+rVV10, with Löwdin's projections of the states", "program": "our DFT code", "known_error": "In our tests on 61 crystals, our DFT code and VASP agreed within 0.05 eV on a centre and 1 point on a share nine times in ten, but another choice of orbitals often changes a share by 10 to 60% of itself, and typically moves a centre by 0.1 eV, or by 0.3 for an early metal's d and 0.7 for a metal's p."}, "notes": ["Our DFT code projects the states on free atoms' orbitals, made orthogonal by Löwdin's method, and our own script averages over energy, so counts and shares are approximate.", "A shell's centre is the mean energy of the middle 80% of its filled states, over all its element's atoms, and its marks are the means around their 10% and 90% points. Its count includes its share of the bonds, so a formally empty shell has one too.", "What a shell has below the lowest energy that is counted, as in the 2s bands of N, O and F, is left out, so its count can be short.", "Energies are from the valence-band top, and states are counted down to −12 eV, or −17 for Rb 4p and K 3p. A shell may have gaps between its marks, so its centre is a mean and needn't be a level. Weight in a distant band can pull a mark far out, and the centre too.", "The shares of the highest filled and the lowest empty state are means over any states that are degenerate with them. Those within 0.3 eV can differ, since a flatter band nearby can outweigh that state.", "These states are calculated without spin–orbit coupling, which would split Br 4p and Rb 4p.", "The remaining notes are on the crystal's structure and ground state.", "The gap in r²SCAN+rVV10 is typically 20 to 30% too narrow, by our tests."], "caution": "Some of these results are doubtful; see the notes after them.", "values": {"filled_shells": {"Rb 4p": {"electrons_per_atom": 6.0, "centre_eV": -11.91, "lower_mark_eV": -12.1, "upper_mark_eV": -11.7}, "K 3p": {"electrons_per_atom": 6.0, "centre_eV": -13.94, "lower_mark_eV": -14.3, "upper_mark_eV": -13.4}, "O 2p": {"electrons_per_atom": 5.4, "centre_eV": -0.49, "lower_mark_eV": -0.8, "upper_mark_eV": -0.1}, "Br 4p": {"electrons_per_atom": 5.7, "centre_eV": -4.05, "lower_mark_eV": -4.3, "upper_mark_eV": -3.9}}, "shares_within_0.3_eV_of_the_valence_band_top_percent": {"O 2p": 92, "the rest": 8}, "shares_within_0.3_eV_of_the_conduction_band_bottom_percent": {"O 2p": 2, "Br 4p": 2, "the rest": 96}, "shares_of_the_highest_filled_state_percent": {"O 2p": 94, "the rest": 5}, "shares_of_the_lowest_empty_state_percent": {"the rest": 100}}, "structure": {"cell": {"a": 5.143, "c": 27.315}, "sites": [["Rb", "4e", 0, 0, 0.1919], ["K", "2a", 0, 0, 0], ["K", "8g", 0, 0.5, 0.0932], ["O", "4e", 0, 0, 0.095], ["Br", "2b", 0, 0, 0.5], ["Br", "4e", 0, 0, 0.3205]], "relaxed_in": "r²SCAN+rVV10", "starting_structure": "a calculated one from the Alexandria database"}, "ground_state": {"method": "r²SCAN+rVV10", "program": "our DFT code", "energy_above_hull_meV_per_atom": 0, "magnetic_order": "none"}, "notes_on_the_results": {"notes": ["The highest energy at which Rb 4p holds most of the states is −11.60 eV, and the next band begins 7.15 eV above that. The highest energy at which K 3p holds most of the states is −12.95 eV, and the next band begins 0.85 eV above that.", "The rest of the states lies in shells that aren't named, such as most elements' outer s, or in no orbital, as between the atoms. At the conduction-band bottom it is so large that the named shells are a poor description. Most metals' empty p shells aren't projected on, so their neighbours' counts and shares take in part of that weight."]}, "run_times": {"this_property": ["Our DFT code, r²SCAN+rVV10 single point with density of states (12 atoms, 5×5×5 k-mesh, 11×11×11 k-mesh for the density of states): 21 s on 16 vCPUs (AMD EPYC)."]}}